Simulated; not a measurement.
{"formula": "MoTe2", "space_group": "P6_3/mmc", "property": "a dopant's or impurity's charge states, levels and formation energy", "of": {"defect": "Bi on Mo's site"}, "series": ["Guests on Mo's site in MoTe2 (P6_3/mmc)", "Bi on Mo's site in different crystals"], "results": {"r²SCAN+rVV10": {"method": {"name": "r²SCAN+rVV10 supercell at one k-point, searched from several starting structures in PBEsol, corrected for its size, and set against HSE06's band edges, with the energies of the states that are stable or nearly so from a larger supercell of 114 atoms at four k-points", "program": "VASP 6.6.1 for the supercells and the alignment of the band edges, and our DFT code for the host's permittivities, gap in HSE06 and competing phases, with our own scripts for the search, the relaxations and the size correction", "known_error": "As it's run here, 16 levels of single donors were 0.12 eV from measured ones on average, or 39% of their mean depth. It gave no value for 4 more, which may be the harder ones. The tests of the method as it's run here weren't blind: the calculation, and our rules for which values count, were refined after results on those cases had been seen, though nothing was fitted to them. With earlier builds and no larger supercell, a blind test missed our pass mark on 20 donors, whose depths were 0.15 eV from measured ones on average (75% of the mean depth). Formation energies were checked only for 8 interstitial 3d metals in Si, and were 0.43 eV (16%) from measured ones on average, and mostly too low.", "formation_energies": "They are VASP's, all lowered by 0.02 eV, which is our DFT code's difference from it on single points at a charge of −1, each with its own elements. That is because VASP's PAW files here are lighter."}, "values": {"host_band_gap_in_HSE06_eV": 1.19, "stable_charges": [1, 0, -1, -2], "transition_levels": [{"charges": "+1/0", "above_valence_band_eV": 0.42, "below_conduction_band_eV": 0.77}, {"charges": "0/-1", "above_valence_band_eV": 0.59, "below_conduction_band_eV": 0.6}, {"charges": "-1/-2", "above_valence_band_eV": 0.86, "below_conduction_band_eV": 0.33}], "formation_energy_with_fermi_level_at_valence_band_top_eV": {"+1": 3.01, "0": 3.44, "-1": 4.03, "-2": 4.88, "-3": 6.12}, "formation_energy_with_fermi_level_in_mid_gap_eV": 3.43, "growth_for_these_energies": {"favours_the_defect": "most", "chemical_potentials_from_elements_at_0_K_eV": {"Bi": -0.67, "Mo": -0.92}, "in_equilibrium_with": ["elemental Te", "solid Bi₂Te₃ from the Materials Project"]}, "unpaired_electrons": {"+1": null, "0": null, "-1": null, "-2": 1}, "capture_of_a_carrier": {"check_of_the_relaxation_energy": {"method": "r²SCAN+rVV10 in VASP, on its own structures, corrected for each cell's size", "in_the_first_supercell_at_one_k_point_eV": 0.06, "in_114_atoms_with_four_k_points_eV": 0.02}, "charge_before": 0, "captures": "electron", "zero_phonon_line_eV": 0.6, "relaxation_energy_eV": 0.06, "mean_phonon_energy_meV": null, "huang_rhys_factor": null, "classical_barrier_to_nonradiative_capture_eV": null, "emission_peak_if_radiative_eV": 0.54, "emission_width_at_300_K_eV": 0.13}}, "bader_charges": {"method": "Bader's partition of r²SCAN+rVV10's density in our DFT code, on VASP's structures and spins, in units of e. They are usually much smaller than formal charges.", "by_the_cell's_charge": {"+1": {"guest": 0.74, "atom_that_it_replaces": 0.68, "nearest_neighbours": [{"element": "Mo", "count": 2, "mean_charge": 0.69, "in_the_perfect_crystal": 0.68}, {"element": "Te", "count": 6, "mean_charge": -0.32, "in_the_perfect_crystal": -0.34}]}, "0": {"guest": 0.75, "atom_that_it_replaces": 0.68, "nearest_neighbours": [{"element": "Te", "count": 6, "mean_charge": -0.38, "in_the_perfect_crystal": -0.34}]}, "−1": {"guest": 0.7, "atom_that_it_replaces": 0.68, "nearest_neighbours": [{"element": "Mo", "count": 2, "mean_charge": 0.64, "in_the_perfect_crystal": 0.68}, {"element": "Te", "count": 6, "mean_charge": -0.42, "in_the_perfect_crystal": -0.34}]}, "−2": {"guest": 0.69, "atom_that_it_replaces": 0.68, "nearest_neighbours": [{"element": "Mo", "count": 2, "mean_charge": 0.63, "in_the_perfect_crystal": 0.68}, {"element": "Te", "count": 6, "mean_charge": -0.45, "in_the_perfect_crystal": -0.34}]}}}, "second_code": {"method": "Our DFT code repeated the stable states in r²SCAN+rVV10 as single points on VASP's structures and spins, with its own PAW files and its own energies of the elements. It then searched each for a lower electronic state, with the spin free and the atoms held. The structures, the band edges, any change in a larger supercell and any hydrogen-like estimate are taken from the first calculation, so those aren't checked.", "levels_above_valence_band": {"(+1/0)": {"VASP_eV": 0.42, "dft_eV": 0.43, "difference_as_percent_of_the_gap": 0.7}, "(0/−1)": {"VASP_eV": 0.59, "dft_eV": 0.6, "difference_as_percent_of_the_gap": 0.8}, "(−1/−2)": {"VASP_eV": 0.86, "dft_eV": 0.86, "difference_as_percent_of_the_gap": 0.5}}, "formation_energy_from_the_elements_in_mid_gap": {"VASP_eV": 3.7, "dft_eV": 3.67, "difference_as_percent": -0.6}, "search_by_charge": {"+1": "It found no state more than 0.05 eV lower.", "0": "It found no state more than 0.05 eV lower.", "−1": "It found no state more than 0.05 eV lower.", "−2": "It found no state more than 0.05 eV lower."}}}, "HSE06": {"method": {"name": "HSE06 supercell at one k-point, with the atoms relaxed from where r²SCAN+rVV10 left them after a search in PBEsol, and corrected for its size, with r²SCAN+rVV10's changes of energy in a larger supercell of 114 atoms at four k-points", "program": "Our DFT code, after the semilocal runs in VASP 6.6.1, with our own scripts for the search, the relaxations and the size correction", "known_error": "As it's run here, 19 levels of single donors were 0.10 eV from measured ones on average, or 32% of their mean depth. It gave no value for 1 more, which may be the harder ones. The tests of the method as it's run here weren't blind: the calculation, and our rules for which values count, were refined after results on those cases had been seen, though nothing was fitted to them. With an earlier build of VASP, no larger supercell and the atoms held, a blind test missed our pass mark on 20 donors, whose depths were 0.13 eV from measured ones on average (59% of the mean depth)."}, "values": {"host_band_gap_eV": 1.21, "stable_charges": [1, 0, -1, -2], "transition_levels": [{"charges": "+1/0", "above_valence_band_eV": 0.35, "below_conduction_band_eV": 0.86}, {"charges": "0/-1", "above_valence_band_eV": 0.52, "below_conduction_band_eV": 0.69}, {"charges": "-1/-2", "above_valence_band_eV": 0.72, "below_conduction_band_eV": 0.49}], "capture_of_a_carrier": {"check_of_the_relaxation_energy": {"method": "r²SCAN+rVV10 in VASP, on its own structures, corrected for each cell's size", "in_the_first_supercell_at_one_k_point_eV": 0.06, "in_114_atoms_with_four_k_points_eV": 0.02}, "charge_before": 0, "captures": "electron", "zero_phonon_line_eV": 0.69, "relaxation_energy_eV": 0.02, "mean_phonon_energy_meV": null, "huang_rhys_factor": null, "classical_barrier_to_nonradiative_capture_eV": null, "emission_peak_if_radiative_eV": 0.67, "emission_width_at_300_K_eV": 0.07}}}, "DD-RSH-CAM": {"method": {"name": "DD-RSH-CAM supercell at one k-point, with the atoms relaxed from where r²SCAN+rVV10 left them after a search in PBEsol, and corrected for its size, with r²SCAN+rVV10's changes of energy in a larger supercell of 114 atoms at four k-points", "program": "Our DFT code, after the semilocal runs in VASP 6.6.1, with our own scripts for the search, the relaxations and the size correction", "known_error": "As it's run here, 20 levels of single donors were 0.15 eV from measured ones on average, or 50% of their mean depth, and mostly too deep. The tests of the method as it's run here weren't blind: the calculation, and our rules for which values count, were refined after results on those cases had been seen, though nothing was fitted to them. With an earlier build of VASP, no larger supercell and the atoms held, a blind test missed our pass mark on 17 donors, whose depths were 0.19 eV from measured ones on average (79% of the mean depth)."}, "values": {"host_band_gap_eV": 1.14, "stable_charges": [1, 0, -1, -2], "transition_levels": [{"charges": "+1/0", "above_valence_band_eV": 0.34, "below_conduction_band_eV": 0.8}, {"charges": "0/-1", "above_valence_band_eV": 0.51, "below_conduction_band_eV": 0.63}, {"charges": "-1/-2", "above_valence_band_eV": 0.69, "below_conduction_band_eV": 0.45}], "capture_of_a_carrier": {"check_of_the_relaxation_energy": {"method": "r²SCAN+rVV10 in VASP, on its own structures, corrected for each cell's size", "in_the_first_supercell_at_one_k_point_eV": 0.06, "in_114_atoms_with_four_k_points_eV": 0.02}, "charge_before": 0, "captures": "electron", "zero_phonon_line_eV": 0.63, "relaxation_energy_eV": 0.01, "mean_phonon_energy_meV": null, "huang_rhys_factor": null, "classical_barrier_to_nonradiative_capture_eV": null, "emission_peak_if_radiative_eV": 0.62, "emission_width_at_300_K_eV": 0.05}}}}, "agreement": "The functionals r²SCAN+rVV10, HSE06 and DD-RSH-CAM agree that this defect can turn positive (a donor level) or negative (an acceptor level), and that it is stable at a charge of +1, 0, −1 and −2. A level counts here however deep it is, and needn't dope the crystal. Of the levels that can be compared, (−1/−2) differs most: r²SCAN+rVV10, HSE06 and DD-RSH-CAM put it 72%, 60% and 61% of the way up their gaps, and differ by 12% of the gap. These results aren't independent: the hybrids start from r²SCAN+rVV10's structures and spins, or from each other's, and try no other charge, and r²SCAN+rVV10 takes HSE06's band edges.", "formation_energy_from_the_elements_in_mid_gap": {"about": "The guest comes from its element at 0 K, and any atom that it replaces returns to its own, so no compound limits their chemical potentials. The Fermi level is in the middle of HSE06's gap, and each method has its own lowest charge there. The elements have r²SCAN's structures and magnetic orders in each method, but for weak moments and moves worth under 0.05 eV, and any change that r²SCAN found in a larger supercell is added in each. Unless it's noted otherwise, the r²SCAN and rev-vdW-DF2 values are VASP's, shifted by our DFT code's difference from it on single points in r²SCAN. The HSE06 value comes from the same code and supercells as its levels, with no dispersion forces. The rev-vdW-DF2 value comes from single points in VASP on r²SCAN's structures and spins, at each charge within 0.5 eV of the lowest in r²SCAN. HSE06's and rev-vdW-DF2's formation energies haven't been checked against measurements. HSE06's value rests on elemental Mo, and a hybrid is poorly suited to a metal with partly filled d bands.", "r²SCAN+rVV10": {"program": "VASP, shifted towards our DFT code", "charge": -1, "energy_eV": 3.67}, "HSE06": {"program": "our DFT code", "charge": -1, "energy_eV": 3.69, "by_charge_with_fermi_level_at_valence_band_top_eV": {"+1": 3.42, "0": 3.77, "−1": 4.29, "−2": 5.01}}, "rev-vdW-DF2": {"program": "VASP, shifted towards our DFT code", "charge": -1, "energy_eV": 3.4}, "agreement": {"on_the_sign": "they agree", "spread_eV": 0.29, "spread_as_percent_of_the_mean_size": 8}}, "explaining_quantities": {"about": "These are for the first supercell, and the charges that came out stable, except those whose energy is only an estimate. Each functional relaxes from the last one's structure, and stops once it's predicted to gain under 8 meV more (16 in r²SCAN, after its first step), so distances may be a few hundredths of an Å off its own minimum, or still the last one's. One k-point can split bonds that should be equal, by as much as 6% for a soft centre in a narrow gap, and so a splitting of that size doesn't show a real distortion. A guest's move off its site may be false too. Orbitals are Kohn–Sham ones at the supercell's one k-point, which misses the band edges, and count from that functional's own valence-band top with no correction for the cell's charge, so they aren't transition levels. The nearest atoms needn't all be bonded.", "host_band_edges_on_r²SCAN+rVV10's_structure_with_the_mean_potentials_aligned": {"r²SCAN+rVV10": {"valence_band_top_eV": 0.0, "conduction_band_bottom_eV": 0.86}, "HSE06": {"valence_band_top_eV": -0.25, "conduction_band_bottom_eV": 0.94}}, "host_static_permittivity_in_r²SCAN_principal_values": [8.9, 20.4, 20.4], "r²SCAN+rVV10": {"moments_and_shares": "within VASP's atomic spheres", "nearest_atoms_of_the_replaced_atom_Å": {"Te": [2.71, 2.71, 2.72, 2.72, 2.72, 2.72]}, "by_charge": {"+1": {"is_settled": false, "nearest_atoms_Å": {"Te": [2.92, 2.92, 2.93, 2.93, 3.0, 3.0], "Mo": [3.54, 3.55]}, "guest_off_its_site_Å": 0.16, "largest_move_of_a_host_atom_Å": 0.29, "the_cell's_moment_μB": 2, "moment_on_the_guest_μB": -0.01, "highest_filled_orbital": {"eV": -0.07, "percent_on_the_guest": 1}, "lowest_empty_orbital": {"eV": 0.18, "percent_on_the_guest": 5}}, "0": {"is_settled": false, "nearest_atoms_Å": {"Te": [2.94, 2.94, 2.95, 2.95, 3.0, 3.0], "Mo": [3.59, 3.61, 3.66]}, "guest_off_its_site_Å": 0.09, "largest_move_of_a_host_atom_Å": 0.27, "the_cell's_moment_μB": 3, "moment_on_the_guest_μB": -0.01, "highest_filled_orbital": {"eV": 0.17, "percent_on_the_guest": 5}, "lowest_empty_orbital": {"eV": 0.42, "percent_on_the_guest": 4}}, "-1": {"is_settled": false, "nearest_atoms_Å": {"Te": [2.92, 2.92, 2.93, 2.93, 3.12, 3.12], "Mo": [3.35, 3.36, 3.64]}, "guest_off_its_site_Å": 0.3, "largest_move_of_a_host_atom_Å": 0.31, "the_cell's_moment_μB": 2, "moment_on_the_guest_μB": 0.01, "highest_filled_orbital": {"eV": 0.36, "percent_on_the_guest": 5}, "lowest_empty_orbital": {"eV": 0.62, "percent_on_the_guest": 2}}, "-2": {"nearest_atoms_Å": {"Te": [2.93, 2.93, 2.93, 2.93, 3.11, 3.11], "Mo": [3.32, 3.34, 3.65]}, "guest_off_its_site_Å": 0.34, "largest_move_of_a_host_atom_Å": 0.33, "the_cell's_moment_μB": 1, "moment_on_the_guest_μB": 0.0, "highest_filled_orbital": {"eV": 0.56, "percent_on_the_guest": 3}, "lowest_empty_orbital": {"eV": 0.98, "percent_on_the_guest": 2}}}}, "HSE06": {"moments_and_shares": "Hirshfeld's and Voronoi's, in our DFT code", "nearest_atoms_of_the_replaced_atom_Å": {"Te": [2.7, 2.7, 2.71, 2.71, 2.71, 2.71]}, "by_charge": {"+1": {"nearest_atoms_Å": {"Te": [2.91, 2.91, 2.93, 2.93, 3.0, 3.0], "Mo": [3.57, 3.59]}, "guest_off_its_site_Å": 0.14, "largest_move_of_a_host_atom_Å": 0.3, "the_cell's_moment_μB": 2, "moment_on_the_guest_μB": 0.02, "highest_filled_orbital": {"eV": -0.17, "percent_on_the_guest": 2}, "lowest_empty_orbital": {"eV": 0.42, "percent_on_the_guest": 5}}, "0": {"nearest_atoms_Å": {"Te": [2.94, 2.94, 2.95, 2.95, 3.0, 3.0], "Mo": [3.6, 3.63, 3.66]}, "guest_off_its_site_Å": 0.08, "largest_move_of_a_host_atom_Å": 0.29, "the_cell's_moment_μB": 3, "moment_on_the_guest_μB": 0.06, "highest_filled_orbital": {"eV": 0.21, "percent_on_the_guest": 5}, "lowest_empty_orbital": {"eV": 0.76, "percent_on_the_guest": 4}}, "-1": {"nearest_atoms_Å": {"Te": [2.92, 2.92, 2.93, 2.93, 3.12, 3.12], "Mo": [3.36, 3.37, 3.65]}, "guest_off_its_site_Å": 0.3, "largest_move_of_a_host_atom_Å": 0.33, "the_cell's_moment_μB": 2, "moment_on_the_guest_μB": 0.05, "highest_filled_orbital": {"eV": 0.41, "percent_on_the_guest": 5}, "lowest_empty_orbital": {"eV": 1.05, "percent_on_the_guest": 3}}, "-2": {"nearest_atoms_Å": {"Te": [2.93, 2.93, 2.93, 2.93, 3.11, 3.11], "Mo": [3.31, 3.33]}, "guest_off_its_site_Å": 0.35, "largest_move_of_a_host_atom_Å": 0.34, "the_cell's_moment_μB": 1, "moment_on_the_guest_μB": 0.03, "highest_filled_orbital": {"eV": 0.61, "percent_on_the_guest": 5}, "lowest_empty_orbital": {"eV": 1.38, "percent_on_the_guest": 2}}}}, "DD-RSH-CAM": {"moments_and_shares": "Hirshfeld's and Voronoi's, in our DFT code", "nearest_atoms_of_the_replaced_atom_Å": {"Te": [2.7, 2.7, 2.71, 2.71, 2.71, 2.71]}, "by_charge": {"+1": {"nearest_atoms_Å": {"Te": [2.92, 2.92, 2.94, 2.94, 3.01, 3.01], "Mo": [3.56, 3.59]}, "guest_off_its_site_Å": 0.14, "largest_move_of_a_host_atom_Å": 0.31, "the_cell's_moment_μB": 2, "moment_on_the_guest_μB": 0.02, "highest_filled_orbital": {"eV": -0.13, "percent_on_the_guest": 2}, "lowest_empty_orbital": {"eV": 0.43, "percent_on_the_guest": 5}}, "0": {"nearest_atoms_Å": {"Te": [2.95, 2.95, 2.97, 2.96, 3.01, 3.01], "Mo": [3.6, 3.63, 3.66]}, "guest_off_its_site_Å": 0.08, "largest_move_of_a_host_atom_Å": 0.3, "the_cell's_moment_μB": 3, "moment_on_the_guest_μB": 0.06, "highest_filled_orbital": {"eV": 0.2, "percent_on_the_guest": 5}, "lowest_empty_orbital": {"eV": 0.75, "percent_on_the_guest": 4}}, "-1": {"nearest_atoms_Å": {"Te": [2.93, 2.93, 2.94, 2.94, 3.12, 3.12], "Mo": [3.36, 3.37, 3.65]}, "guest_off_its_site_Å": 0.3, "largest_move_of_a_host_atom_Å": 0.34, "the_cell's_moment_μB": 2, "moment_on_the_guest_μB": 0.05, "highest_filled_orbital": {"eV": 0.38, "percent_on_the_guest": 5}, "lowest_empty_orbital": {"eV": 1.01, "percent_on_the_guest": 3}}, "-2": {"nearest_atoms_Å": {"Te": [2.94, 2.94, 2.94, 2.94, 3.12, 3.11], "Mo": [3.32, 3.34, 3.67]}, "guest_off_its_site_Å": 0.35, "largest_move_of_a_host_atom_Å": 0.35, "the_cell's_moment_μB": 1, "moment_on_the_guest_μB": 0.02, "highest_filled_orbital": {"eV": 0.57, "percent_on_the_guest": 4}, "lowest_empty_orbital": {"eV": 1.3, "percent_on_the_guest": 2}}}}}, "structure": {"host": {"relaxed_in": "r²SCAN+rVV10", "relaxed_by": "our DFT code", "cell": {"a": 3.542, "c": 14.181}, "sites": [["Mo", "2c", "1/3", "2/3", 0.25], ["Te", "4f", "1/3", "2/3", 0.6235]], "starting_structure": "a measured one from the Crystallography Open Database"}, "defect_in_r²SCAN+rVV10": {"supercell_vectors_Å": [[10.627, 0.0, 0.0], [5.313, 9.203, 0.0], [0.0, 0.0, 14.181]], "the_16_nearest_atoms_from_the_guest_by_charge_Å": {"+1, not settled": [["Te", -0.17, 2.22, 1.89], ["Te", -0.17, 2.22, -1.88], ["Te", 1.84, -1.28, -1.88], ["Te", 1.84, -1.28, 1.88], ["Te", -2.05, -1.21, -1.83], ["Te", -2.05, -1.21, 1.84], ["Mo", 1.64, 3.14, 0.0], ["Mo", 3.55, -0.18, 0.0], ["Mo", -1.94, 3.13, 0.0], ["Mo", 1.74, -3.27, 0.0], ["Mo", -3.8, -0.13, 0.0], ["Mo", -1.98, -3.26, 0.0], ["Te", 3.37, 1.93, -1.75], ["Te", 3.37, 1.93, 1.76], ["Te", -3.66, 1.95, -1.77], ["Te", -3.66, 1.95, 1.78]], "0, not settled": [["Te", -0.08, 2.24, 1.9], ["Te", -0.08, 2.24, -1.9], ["Te", 1.91, -1.22, -1.9], ["Te", 1.91, -1.22, 1.9], ["Te", -2.01, -1.18, 1.89], ["Te", -2.01, -1.18, -1.89], ["Mo", 1.71, 3.16, 0.0], ["Mo", 3.61, -0.12, 0.0], ["Mo", -1.86, 3.15, 0.0], ["Mo", 1.8, -3.22, 0.0], ["Mo", -3.72, -0.09, 0.0], ["Mo", -1.91, -3.21, 0.0], ["Te", 3.44, 1.97, 1.76], ["Te", 3.45, 1.97, -1.76], ["Te", -3.59, 1.99, 1.77], ["Te", -3.59, 1.99, -1.77]], "-1, not settled": [["Te", -0.29, 2.15, 1.96], ["Te", -0.29, 2.15, -1.96], ["Te", 1.72, -1.34, -1.96], ["Te", 1.72, -1.34, 1.96], ["Te", -2.17, -1.26, -1.85], ["Te", -2.17, -1.26, 1.85], ["Mo", 1.52, 2.99, 0.0], ["Mo", 3.36, -0.19, 0.0], ["Mo", -2.02, 3.03, 0.0], ["Mo", 1.62, -3.28, 0.0], ["Mo", -3.93, -0.2, 0.0], ["Mo", -2.12, -3.32, 0.0], ["Te", 3.26, 1.88, -1.78], ["Te", 3.26, 1.88, 1.78], ["Te", -3.78, 1.88, 1.76], ["Te", -3.78, 1.88, -1.76]], "-2": [["Te", -0.33, 2.14, 1.98], ["Te", -0.33, 2.14, -1.97], ["Te", 1.69, -1.36, -1.97], ["Te", 1.69, -1.36, 1.97], ["Te", -2.18, -1.27, -1.82], ["Te", -2.18, -1.27, 1.82], ["Mo", 1.45, 2.99, 0.0], ["Mo", 3.33, -0.25, 0.0], ["Mo", -2.06, 3.02, 0.0], ["Mo", 1.58, -3.31, 0.0], ["Mo", -2.14, -3.33, 0.0], ["Mo", -3.96, -0.21, 0.0], ["Te", 3.21, 1.85, 1.75], ["Te", 3.21, 1.85, -1.75], ["Te", -3.81, 1.87, 1.76], ["Te", -3.81, 1.87, -1.76]]}}}, "notes": {"on all the methods": ["Charges from +1 to −3 were calculated, in a supercell of 54 atoms whose images lie 10.6 Å apart. There, at one mean-value k-point, away from Γ, VASP relaxed 52 defect structures with PBEsol, and then, with r²SCAN+rVV10, the best at each charge that the defect held. A relaxation stops, often at its first step in the second functional, once it is predicted to gain under 4 meV more in the first or 8 meV in the second (16 after its first step), and that gain is counted. One that runs out of steps may have up to 50 meV left. The size correction (after Kumagai and Oba) uses a static permittivity of 9 to 20 by axis. That correction takes the crystal as uniform, and served for the search's comparisons of sites, structures and spins in PBEsol and r²SCAN+rVV10, and for relaxation energies. For the formation energies and levels it was then replaced, in each functional and supercell, by a like correction for a Gaussian charge in a stack of dielectric slabs, one for each layer, with 0.5 Å of vacuum between them and the same overall permittivities. That includes a dipole across the nearest gap between layers, whose size was matched to the far atoms' potentials. None of the tests against measurements used the slabs. Of the structures in PBEsol, 28 began from random distortions, at charges of +1, 0, −1, −2 and −3. Where PBEsol left other forms near the best there, the lowest few were relaxed in r²SCAN+rVV10 too. That stage found no clearly lower state that is counted.", "Only the nearest neighbours are listed, so longer bonds may be left out.", "Every value leaves out spin–orbit coupling, which in r²SCAN+rVV10 hardly changes the host's gap.", "The host was relaxed with its symmetry kept. On a coarser k-mesh that both codes took, VASP's gap with the supercell's PAW files differs from our DFT code's in HSE06 by −0.004 eV (−0.3%), and in DD-RSH-CAM by +0.008 eV (+0.7%).", "DD-RSH-CAM's share of exact exchange comes from the electronic permittivity in r²SCAN, and wasn't made self-consistent. Fitted to the screening in the random-phase approximation on r²SCAN's bands, its inverse range is 1.32 Å⁻¹.", "The search can still miss a lower structure. In 91 settled defects of a random sample, twelve further random starting structures at each charge that they held lowered the least energy at some Fermi level by over 0.1 eV in 11, in r²SCAN's first supercell. The median of those falls was 0.4 eV (17% of the gap), and the largest 1.9 eV. Counting unstable charges too, 27 of 424 states fell by over 0.1 eV. This record's values include no such further random structures.", "To scale any error here, 0.1 eV is 8.4% of this crystal's gap in HSE06. The tests and other runs of ours that the methods' notes cite mostly used earlier builds of the programs."], "on r²SCAN+rVV10": ["Aligned by the mean electrostatic potential, HSE06's valence-band top lies 0.25 eV below r²SCAN+rVV10's, and its conduction-band bottom 0.08 eV above r²SCAN+rVV10's, whose gap is 0.86 eV with the supercell's settings. Unless it is said below, a deep level stays put while those edges move, so its depth changes by that edge's shift.", "With r²SCAN+rVV10, VASP also relaxed the states that are stable or nearly so in a larger supercell, of 114 atoms whose images lie 15.4 Å apart, and corrected them likewise. That changed their energies by −0.23 eV at +1, −0.21 eV at 0, −0.31 eV at −1, −0.37 eV at −2 and −0.45 eV at −3. In that cell they and the perfect crystal were last relaxed with four k-points in place of one, which by itself changed their energies by up to 0.02 eV. The results include those changes, while the structures and the relaxation that follows a capture are the first cell's. Any other charge takes the change of the nearest one that was repeated. Counting from the valence-band top, the first cell alone gave (+1/0) at 0.40 eV; (0/−1) at 0.69 eV; (−1/−2) at 0.92 eV. A still larger cell might move (0/−1) and the formation energy by up to as much again, either way.", "At a charge of +1, with two unpaired electrons and 83% of the atoms' spin on six Mo, it has 6 Te at 2.92 to 3.00 Å and 2 Mo at 3.55 Å, where Mo had 6 Te at 2.72 Å and 2 Mo at 3.54 Å. At a charge of 0, with three unpaired electrons and 72% of the atoms' spin on six Mo, it has 6 Te at 2.94 to 3.00 Å, where Mo had 6 Te at 2.72 Å. At a charge of −1, with two unpaired electrons and 74% of the atoms' spin on four Mo, it has 6 Te at 2.92 to 3.12 Å and 2 Mo at 3.36 Å, where Mo had 6 Te at 2.72 Å and 2 Mo at 3.54 Å, and lies 0.3 Å off the site. At a charge of −2, with one unpaired electron and 72% of the atoms' spin on three Mo, it has 6 Te at 2.93 to 3.11 Å and 2 Mo at 3.33 Å, where Mo had 6 Te at 2.72 Å, and lies 0.3 Å off the site.", "At a charge of 0 the defect can capture an electron from the conduction-band bottom, which frees 0.60 eV. The atoms then move, by 3.8 amu^½ Å in mass-weighted distance, and give 0.06 eV to phonons, so the emission peaks at 0.54 eV. They relax too little within the cell for the phonons' energy to be told from noise, but by a classical estimate the band is 0.13 eV wide at half its height at 300 K. As it came, that energy is 12 meV, for a Huang–Rhys factor of 5.0, which is only for information. The two states' parabolas cross 1.2 eV up, which is the classical barrier to capture without light. Any error in HSE06's gap passes into these energies. With so little relaxation the barrier can't be told from noise either. In our tests of an earlier version of this method in GaN, emission peaks were 0.15 to 0.9 eV too low, or 4 to 26% of its gap.", "Each layer's mean position in its plane was held, since in a supercell one defect can make whole layers slide, as it couldn't in a large crystal. The spin isn't settled, since in the first supercell, with no unpaired electrons the charge of +1 lies only about 0.08 eV higher than with two; and with one unpaired electron the charge of 0 lies only about 0.03 eV higher than with three; and with no unpaired electrons the charge of −1 lies only about 0.02 eV higher than with two. Spin–orbit coupling is left out, and could move a level in the 6p shell of Bi by half an eV or more, though hardly one in its 6s shell.", "The charge 0 is stable by only 0.08 eV, which is within this method's error, so it may not be stable at all.", "The chemical potentials rest on energies at 0 K in r²SCAN+rVV10, by our DFT code, of the elements, the host and any competing phases, each relaxed within its symmetry and searched for lower magnetic states in small cells. Those phases were picked from lists of known and predicted crystals by earlier calculations and learned potentials' estimates, so one may have been missed. Unmeasured cells that seem to be only the host with a little of the guest weren't counted."], "on HSE06": ["Our DFT code then relaxed the perfect cell and eight of the defect's structures in HSE06, on the same lattice but without dispersion forces. The perfect cell's atoms moved by up to 0.02 Å, which gained 0.13 eV, and the defect's structures were given the same moves beforehand. The valence-band top and the gap of 1.21 eV are HSE06's by our DFT code for the crystal's own cell, whose atoms were relaxed likewise, but on a k-mesh and with its symmetry kept. That widened the gap by 0.02 eV.", "At each structure's end our DFT code searched for a lower electronic state, with the net spin free. The atoms were held in that search, so it can miss a state that is lower only once they have moved. At a charge of −3 it found a state 0.10 eV lower, with a net moment of 0.0 μB, which isn't counted, since the host's atoms take moments in it.", "With r²SCAN+rVV10, VASP also relaxed the states that are stable or nearly so in a larger supercell, of 114 atoms whose images lie 15.4 Å apart, and corrected them likewise. That changed their energies by −0.23 eV at +1, −0.21 eV at 0, −0.31 eV at −1, −0.37 eV at −2 and −0.45 eV at −3. In that cell they and the perfect crystal were last relaxed with four k-points in place of one, which by itself changed their energies by up to 0.02 eV. HSE06 wasn't run in that cell, and its energies at those charges are given the same changes. A still larger cell might move a level by up to as much again, either way. Any other charge takes the change of the nearest one that was repeated.", "As the Fermi level rises through the gap, the defect's charge goes from +1 to 0, then −1, then −2. (+1/0) lies 0.35 eV above the valence-band top and 0.86 eV below the conduction-band bottom. (0/−1) lies 0.52 eV above the valence-band top and 0.69 eV below the conduction-band bottom. (−1/−2) lies 0.72 eV above the valence-band top and 0.49 eV below the conduction-band bottom.", "Counting from the valence-band top, the study from r²SCAN+rVV10's energies, in HSE06's gap of 1.19 eV on r²SCAN's structure, has (+1/0) at 0.42 eV; (0/−1) at 0.59 eV; (−1/−2) at 0.86 eV.", "At a charge of +1, with two unpaired electrons and 58% of the atoms' spin on three Mo, it has 6 Te at 2.91 to 3.00 Å, where Mo had 6 Te at 2.71 Å. At a charge of 0, with three unpaired electrons and 60% of the atoms' spin on five Mo, it has 6 Te at 2.94 to 3.00 Å, where Mo had 6 Te at 2.71 Å. At a charge of −1, with two unpaired electrons and 67% of the atoms' spin on four Mo, it has 6 Te at 2.92 to 3.12 Å and 2 Mo at 3.36 Å, where Mo had 6 Te at 2.71 Å and 2 Mo at 3.54 Å, and lies 0.3 Å off the site. At a charge of −2, with one unpaired electron and 75% of the atoms' spin on four Mo, it has 6 Te at 2.93 to 3.11 Å and 2 Mo at 3.32 Å, where Mo had 6 Te at 2.71 Å, and lies 0.4 Å off the site.", "The defect's own relaxation in HSE06 gained 0.02 eV at +1, 0.01 eV at 0, 0.01 eV at −1, 0.02 eV at −2 and 0.01 eV at −3.", "At a charge of 0 the defect can capture an electron from the conduction-band bottom, which frees 0.69 eV. The atoms then move, by 4.0 amu^½ Å in mass-weighted distance, and give 0.02 eV to phonons, so the emission peaks at 0.67 eV. They relax too little within the cell for the phonons' energy to be told from noise, but by a classical estimate the band is 0.07 eV wide at half its height at 300 K. The two states' parabolas cross 6.9 eV up, which is the classical barrier to capture without light. Any error in HSE06's gap passes into these energies. With so little relaxation the barrier can't be told from noise either. This hybrid's light, as it's calculated here, wasn't checked against measurement.", "Each layer's mean position in its plane was held, since in a supercell one defect can make whole layers slide, as it couldn't in a large crystal. Spin–orbit coupling is left out, and could move a level in the 6p shell of Bi by half an eV or more, though hardly one in its 6s shell.", "The charges 0 and −1 are stable by 0.10 eV at most, which is within this method's error, so they may not all be stable."], "on DD-RSH-CAM": ["Our DFT code then relaxed the perfect cell and eight of the defect's structures in DD-RSH-CAM, on the same lattice but without dispersion forces. The perfect cell's atoms moved by up to 0.02 Å, which gained 0.09 eV, and the defect's structures were given the same moves beforehand. The valence-band top and the gap of 1.14 eV are DD-RSH-CAM's by our DFT code for the crystal's own cell, whose atoms were relaxed likewise, but on a k-mesh and with its symmetry kept. That widened the gap by 0.01 eV. DD-RSH-CAM's share of exact exchange falls from 100% at short range to 6% at long range, which is the inverse of the crystal's electronic permittivity, and is half way between at 0.4 Å. Where a band edge is made of d levels whose shell isn't full, DD-RSH-CAM's gap can be far too wide: by 1 to 3 eV in the monoxides from MnO to NiO (Liu et al., 2020, J. Phys.: Condens. Matter 32, 015502). In our tests it is 0.7 eV too wide in TiO₂, whose shell is empty, and in LiCoO₂, whose cobalt has no moment, it is 6.5 eV where HSE06 gives 4.2.", "At each structure's end our DFT code searched for a lower electronic state, with the net spin free. The atoms were held in that search, so it can miss a state that is lower only once they have moved. At a charge of −1 it found a state 0.04 eV lower, with a net moment of 0.0 μB, which isn't counted, since the host's atoms take moments in it. At a charge of −3 it found a state 0.15 eV lower, with a net moment of 0.0 μB, which isn't counted, since the host's atoms take moments in it.", "With r²SCAN+rVV10, VASP also relaxed the states that are stable or nearly so in a larger supercell, of 114 atoms whose images lie 15.4 Å apart, and corrected them likewise. That changed their energies by −0.23 eV at +1, −0.21 eV at 0, −0.31 eV at −1, −0.37 eV at −2 and −0.45 eV at −3. In that cell they and the perfect crystal were last relaxed with four k-points in place of one, which by itself changed their energies by up to 0.02 eV. DD-RSH-CAM wasn't run in that cell, and its energies at those charges are given the same changes. A still larger cell might move a level by up to as much again, either way. Any other charge takes the change of the nearest one that was repeated.", "As the Fermi level rises through the gap, the defect's charge goes from +1 to 0, then −1, then −2. (+1/0) lies 0.34 eV above the valence-band top and 0.80 eV below the conduction-band bottom. (0/−1) lies 0.51 eV above the valence-band top and 0.63 eV below the conduction-band bottom. (−1/−2) lies 0.69 eV above the valence-band top and 0.45 eV below the conduction-band bottom.", "Counting from the valence-band top, the study from r²SCAN+rVV10's energies, in HSE06's gap of 1.2 eV, has (+1/0) at 0.42 eV; (0/−1) at 0.59 eV; (−1/−2) at 0.86 eV. That puts (+1/0) 0.77 eV, (0/−1) 0.60 eV and (−1/−2) 0.33 eV below HSE06's conduction-band bottom.", "At a charge of +1, with two unpaired electrons and 72% of the atoms' spin on four Mo, it has 6 Te at 2.92 to 3.01 Å, where Mo had 6 Te at 2.71 Å. At a charge of 0, with three unpaired electrons and 69% of the atoms' spin on six Mo, it has 6 Te at 2.95 to 3.01 Å, where Mo had 6 Te at 2.71 Å. At a charge of −1, with two unpaired electrons and 78% of the atoms' spin on five Mo, it has 6 Te at 2.93 to 3.12 Å and 2 Mo at 3.37 Å, where Mo had 6 Te at 2.71 Å and 2 Mo at 3.54 Å, and lies 0.3 Å off the site. At a charge of −2, with one unpaired electron and 74% of the atoms' spin on four Mo, it has 6 Te at 2.94 to 3.12 Å and 2 Mo at 3.33 Å, where Mo had 6 Te at 2.71 Å, and lies 0.3 Å off the site.", "The defect's own relaxation in DD-RSH-CAM gained 0.02 eV at +1, 0.01 eV at 0, 0.01 eV at −1, 0.02 eV at −2 and 0.01 eV at −3.", "At a charge of 0 the defect can capture an electron from the conduction-band bottom, which frees 0.63 eV. The atoms then move, by 4.0 amu^½ Å in mass-weighted distance, and give 0.01 eV to phonons, so the emission peaks at 0.62 eV. They relax too little within the cell for the phonons' energy to be told from noise, but by a classical estimate the band is 0.05 eV wide at half its height at 300 K. The two states' parabolas cross 9.7 eV up, which is the classical barrier to capture without light. Any error in DD-RSH-CAM's gap passes into these energies. With so little relaxation the barrier can't be told from noise either. This hybrid's light, as it's calculated here, wasn't checked against measurement.", "Each layer's mean position in its plane was held, since in a supercell one defect can make whole layers slide, as it couldn't in a large crystal. Spin–orbit coupling is left out, and could move a level in the 6p shell of Bi by half an eV or more, though hardly one in its 6s shell.", "The charges 0 and −1 are stable by 0.09 eV at most, which is within this method's error, so they may not all be stable."]}, "run_times": ["HSE06 single point, with a search for lower states, in our DFT code, 2 runs (54 atoms): 388 to 1,446 s each on 8 vCPUs (AMD EPYC).", "HSE06 relaxation, with a search for lower states, in our DFT code, 9 runs (54 atoms): 198 to 8,782 s each on 8 vCPUs (AMD EPYC, Intel Xeon).", "HSE06 band edges of the host in our DFT code (6 atoms): 5 s on 16 vCPUs (AMD EPYC).", "HSE06 relaxation of the host's own cell in our DFT code (6 atoms): 12 s on 8 vCPUs (AMD EPYC).", "HSE06 band edges of the host in our DFT code (6 atoms): 23 s on 8 vCPUs (Intel Xeon).", "DD-RSH-CAM single point, with a search for lower states, in our DFT code, 2 runs (54 atoms): 519 to 1,757 s each on 8 vCPUs (AMD EPYC).", "DD-RSH-CAM relaxation, with a search for lower states, in our DFT code, 9 runs (54 atoms): 305 to 10,953 s each on 8 vCPUs (AMD EPYC, Intel Xeon).", "DD-RSH-CAM band edges of the host in our DFT code (6 atoms): 8 s on 16 vCPUs (AMD EPYC).", "DD-RSH-CAM relaxation of the host's own cell in our DFT code (6 atoms): 12 s on 8 vCPUs (AMD EPYC).", "DD-RSH-CAM band edges of the host in our DFT code (6 atoms): 22 s on 8 vCPUs (Intel Xeon).", "HSE06 single point of a reference in our DFT code, 2 runs (1 to 2 atoms): 11 to 16 s each on 8 vCPUs (AMD EPYC).", "r²SCAN+rVV10 single point, with a search for lower states, in our DFT code, 5 runs (54 atoms): 200 to 863 s each on 8 vCPUs (AMD EPYC, Intel Xeon).", "r²SCAN+rVV10 single point of a reference in our DFT code, 2 runs (1 to 2 atoms): 4 to 14 s each on 8 vCPUs (AMD EPYC, Intel Xeon)."]}